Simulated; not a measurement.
{"fragment": "AlClI", "formula": "AlClI", "face": "Al₃Ti(110)", "about": "Part of a network of reactions for the thermal atomic layer deposition of Al3Ti on itself. The slab was cut from the crystal at rev-vdW-DF2's lattice (a = 3.833, c = 8.610 Å), and is 8.1 Å thick, with its lowest 57% of atoms held and Al outermost. In rev-vdW-DF2 it had the lowest surface energy of 23 endings of 9 low-index faces that aren't polar, each in its smallest cell, at chemical potentials midway between those of the film's equilibria with its two neighbouring solids. In rev-vdW-DF2's tests of this slab with Cl, CO and an adatom, a finer k-mesh than the energies' moved an energy of adsorption by up to 0.03 eV (1.9%), a wider cell (where the site was the same) by 0.007 eV (0.5%), and more held layers by 0.07 eV (4.5%), where the percentages are of those energies' mean size.", "method": "Plane-wave PAW DFT. rev-vdW-DF2 made the structures and vibrations, from starts that learned potentials proposed, and r²SCAN+rVV10, optB88-vdW and RPBE are single points on those structures. optB88-vdW is close kin to rev-vdW-DF2, so their agreement shows little, and RPBE has no dispersion, so it binds large fragments too weakly. A star marks what is adsorbed. Each fragment is alone in its cell on a clean face, where a film that grows is crowded and rough. Energies are electronic, with no zero-point energy unless they say so. The slab is Al66Ti18, with its lowest 48 atoms held, in a cell of 1.40 nm² by 25 Å, with a dipole correction. Its k-mesh is 2×2 shifted for structures and 3×3 shifted for energies, which are extrapolated from a Gaussian smearing of 0.2 eV. Each energy had a search for lower electronic states. rev-vdW-DF2's also tested for a magnet, and the other methods have spin only where it found one. Free molecules and solids were relaxed in rev-vdW-DF2 too, in cells and meshes of their own, and each method has one cutoff for them and the slab. Atoms count as bonded within 1.22 times the sum of their covalent radii plus 0.1 Å, and hollows of different stacking aren't told apart. Wavenumbers are with the slab held still, so by the reduced mass the stretch of a bond to one of its atoms is too low, by up to about half where that atom is much the lighter.", "search": "The learned potential PET-MAD relaxed 112 starts, which were made by docking it at random sites. It then tried 64 changes to the lowest. Another learned potential relaxed 144 more starts. DFT relaxed 2 of the proposed structures.", "known_errors": ["Against 9 binding energies of H, O and small molecules on Ru, Rh and Ir, derived from measurements, the mean absolute error was 0.33 eV (29% of the mean size) in rev-vdW-DF2, 0.49 (43%) in r²SCAN+rVV10, 0.33 (29%) in optB88-vdW and 0.29 (25%) in RPBE. In rev-vdW-DF2, all of them were too strong. RPBE's error is mostly that of NH₃ and two alkanes, which it binds too weakly or not at all. In rev-vdW-DF2, 7 differences between them of over 0.2 eV (0.61 on average) were 25% off, and 100% had the right sign. So rev-vdW-DF2 missed our pass mark (0.2 eV and 25%, with differences under 50% off and 85% right in sign). Trends between faces are barely tested. No measured case had a halogen, a precursor or a large ligand, or was on Mo or a compound.", "In all 26 whole reactions that were checked against tabulated enthalpies (of metal halides, carbonyls and RuO₄), all four methods put the way from the gaseous precursor to the film too far uphill, by a mean 1.6 to 1.9 eV a molecule (47% to 57% of the mean size). Their spread doesn't show this error, and how it's shared among the steps is unknown.", "A random 75 early fragments were searched again, about three times as hard and from another seed. In rev-vdW-DF2 that found a state over 0.1 eV lower (3% of a mean formation energy) in 6 of them, by at most 0.8 eV. The larger ones among them had had about 50 to 65 starts on PET-MAD, where later ones have 112."], "first_starts_that_became_something_else_on_PET-MAD": {"AlCl* + I*": 6, "AlI* + Cl*": 1}, "formation_energy_eV": {"reaction": "Al(solid) + HCl(g) + HI(g) → AlClI* + H2(g)", "rev-vdW-DF2": -3.52, "r²SCAN+rVV10": -3.64, "optB88-vdW": -3.67, "RPBE": -2.87, "range": "0.80 eV, 23% of their mean size (0.15 eV without RPBE)", "signs": "agree"}, "in_rev-vdW-DF2": {"bonded": "Al to 4 Al and 1 Ti; Cl to 1 Al; I to 1 Al", "bonds_to_the_slab_Å": {"Al1–Ti(s)": [2.58], "Al1–Al(s)": [2.87, 2.89, 2.89, 2.93], "Cl2–Al(s)": [2.6], "I3–Al(s)": [3.04]}, "own_bonds_Å": {"Al1–Cl2": 2.26, "Al1–I3": 2.63}, "bader_charge_e": -0.73, "bader_charges_e": {"Al1": 0.82, "Cl2": -0.86, "I3": -0.7}, "work_function_eV": {"clean": 4.3, "with_it": 4.5}, "d_band_centre_of_the_bonded_atoms_when_clean_eV": 1.23, "largest_move_of_a_slab_atom_Å": 0.1, "wavenumbers_cm-1": "22 34 57 77 107 138 164 318 377", "structure_Å": "Al1 0.00 0.00 1.30; Cl2 -1.24 1.42 2.54; I3 1.32 -1.51 3.00; Ti(s) 0.03 -0.02 -1.28; Al(s) 1.42 2.14 -0.04; Al(s) -1.35 -2.19 -0.03; Al(s) -1.39 2.18 0.06; Al(s) 1.45 -2.22 0.04"}, "run_times": ["a search for a fragment's poses with the learned potential PET-MAD (87 atoms): 740 s on 16 vCPUs (Intel Xeon).", "relaxations with a learned potential, and not DFT (87 atoms): 20 s on one shared H100.", "rev-vdW-DF2 relaxation of a slab, 3 runs (84 to 87 atoms): 22 to 57 s each on 16 vCPUs (AMD EPYC).", "rev-vdW-DF2 single point on a slab, with a search for lower electronic states, 3 runs (84 to 87 atoms): 16 to 228 s each on 16 vCPUs (AMD EPYC).", "r²SCAN+rVV10 single point on a slab, with a search for lower electronic states, 2 runs (84 to 87 atoms): 87 to 105 s each on 16 vCPUs (AMD EPYC).", "optB88-vdW single point on a slab, with a search for lower electronic states, 2 runs (84 to 87 atoms): 23 to 154 s each on 16 vCPUs (AMD EPYC, Intel Xeon).", "RPBE single point on a slab, with a search for lower electronic states, 2 runs (84 to 87 atoms): 21 to 31 s each on 16 vCPUs (AMD EPYC).", "rev-vdW-DF2 force constants of an adsorbate by finite differences in the DFT code (87 atoms): 174 s on 16 vCPUs (AMD EPYC)."]}